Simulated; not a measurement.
{"formula": "Gd3InO6", "space_group": "Cmc2_1", "property": "electric field gradients and quadrupole couplings", "method": {"name": "r²SCAN", "program": "dft", "known_error": "In our tests on 74 crystals, none a known magnet or with a U, 83 quadrupole couplings lay typically 10% from the measured ones, but small ones can be far off, and in four salts with nearly degenerate d orbitals Fe's Mössbauer splittings were mostly 1.6 to 3 times too large."}, "notes": ["The gradients are for atoms at rest. Vzz is the tensor's principal value of largest size. A coupling is the size of eQVzz/h, for the isotope's tabulated quadrupole moment Q (Stone, IAEA, INDC(NDS)-0833, 2021). A site's number counts its element's sites in the structure's order.", "Spin–orbit coupling is left out, which can move the gradients at and beside Gd and In. In our tests it moved some heavy elements' by next to nothing, and Bi's in Bi₂Se₃ by over half.", "The gradient at Gd1 and Gd2 is less sure than the known error says: in our tests on three metals, Gd's was 0.4 to 1.6 times the measured one.", "The gradients are those of the magnetic state, whose order, uneven filling of the orbitals or slight distortion can give a site a gradient or an asymmetry that the structure's symmetry forbids. Where it makes a site's atoms differ, the largest is given. An NQR line leaves out the hyperfine field of that order, which would split it.", "The remaining notes are on the crystal's structure and ground state.", "The gap in r²SCAN is typically 20 to 30% too narrow, by our tests.", "r²SCAN can choose the wrong magnetic order, or give one to a crystal that really has none."], "caution": "Some of these results are doubtful; see the notes after them.", "values": {"sites": {"Gd1": {"Vzz_1e21_V_per_m2": -2.53, "asymmetry": 0.72, "isotope": "155Gd", "quadrupole_coupling_size_MHz": 77.7, "highest_NQR_line_MHz": 42.0}, "Gd2": {"Vzz_1e21_V_per_m2": 16.3, "asymmetry": 1.0, "isotope": "155Gd", "quadrupole_coupling_size_MHz": 500, "highest_NQR_line_MHz": 288}, "In": {"Vzz_1e21_V_per_m2": -12.3, "asymmetry": 0.19, "Vzz_axis": "towards a neighbouring O", "isotope": "115In", "quadrupole_coupling_size_MHz": 230, "highest_NQR_line_MHz": 38.3}, "O1": {"Vzz_1e21_V_per_m2": 8.7, "asymmetry": 0.02, "isotope": "17O", "quadrupole_coupling_size_MHz": 5.39, "highest_NQR_line_MHz": 1.62}, "O2": {"Vzz_1e21_V_per_m2": 5.48, "asymmetry": 0.27, "isotope": "17O", "quadrupole_coupling_size_MHz": 3.39, "highest_NQR_line_MHz": 1.0}, "O3": {"Vzz_1e21_V_per_m2": -0.79, "asymmetry": 0.18, "isotope": "17O", "quadrupole_coupling_size_MHz": 0.487, "highest_NQR_line_MHz": 0.145}, "O4": {"Vzz_1e21_V_per_m2": 5.87, "asymmetry": 0.16, "isotope": "17O", "quadrupole_coupling_size_MHz": 3.63, "highest_NQR_line_MHz": 1.08}}}, "structure": {"cell": {"a": 9.037, "b": 11.318, "c": 5.633}, "sites": [["Gd", "4a", 0, 0.1014, 0], ["Gd", "8b", 0.1957, 0.3939, 0.0521], ["In", "4a", 0, 0.3166, 0.5689], ["O", "4a", 0, 0.2807, 0.2169], ["O", "4a", 0, 0.4734, 0.7641], ["O", "8b", 0.1604, 0.0176, 0.2757], ["O", "8b", 0.1635, 0.2347, 0.7705]], "relaxed_in": "r²SCAN", "starting_structure": "a calculated one from the Alexandria database"}, "ground_state": {"method": "r²SCAN", "program": "dft", "energy_above_hull_meV_per_atom": 45, "magnetic_order": "antiferromagnetic", "kind_of_order_is_decided_in_this_method": false}, "notes_on_the_results": {"notes": ["By Löwdin's projections, In's p orbital along the axis of Vzz holds 0.45 electrons, and the two across it 0.41 each on average. These counts move charge from anions to cations, so they compare only between sites with like neighbours, and to about 0.03 electron. In our tests an imbalance of under 0.2 electron followed the gradient poorly.", "Where the asymmetry is near 1, Vzz's sign and axis say little.", "The remaining notes are on the crystal's structure and ground state.", "Another structure of this formula, one from the Materials Project in space group R-3, lies 37 meV per atom below the crystal.", "The magnetic order is undecided, since the lowest states are too close to rank with confidence.", "The gap depends on the order: in r²SCAN and on the same k-points, another state, with a net moment of 7.0 μB per formula unit, has a gap that is 0.07 eV wider."]}, "run_times": {"this_property": ["r²SCAN single point with electric field gradients (20 atoms, 128 k-points, spin-polarised): 66 s on 16 vCPUs (AMD EPYC).", "r²SCAN single point (20 atoms, 128 k-points, spin-polarised): 82 s on 16 vCPUs (AMD EPYC).", "Together these used 39 vCPU-minutes."]}}